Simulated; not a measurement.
{"material": "amorphous SiO₂/largely crystalline HfO₂ with an oxide layer of 50% Ga and 50% Sn", "family": "dipole layers between amorphous silica and largely crystalline hafnia", "design": {"dopant": "Sn", "codopant": "Ga", "share": 50}, "added_cations_1e14_per_cm2": {"Ga": 3.63, "Sn": 3.63}, "method": "Learned potentials made this structure. NEP89 quenched the two films, and PET-MAD relaxed them, and then, with every mass set to 25 u, melted the middle of the stack at 5000 K, held it at 3200 K for 4.5 ps, cooled it to 1400 K in 9 ps and then to 100 K, and relaxed it. r²SCAN at 500 eV (PAW, Γ point, dipole correction) then relaxed it for up to 12 steps, towards 0.12 eV/Å. Atoms tagged 0 stayed where the potentials put them, and those tagged 2 moved as one body. The undoped stacks' and crystalline oxides' values were calculated beforehand in the DFT code, with the same PAW files. A threshold shift is the vacuum step of a blank, which is the same stack with a layer of HfO₂, less this stack's.", "check_against_measurements": "This method missed its check: for six elements, differences between mean shifts were 0.32 V off, where 0.25 was allowed and predicting no change gives 0.44. That supports a large change's direction, and not its size. The other quantities are unchecked. No measured shift was compared for Ga. No measured shift was compared for Sn.", "limits": "There is no silicon channel, gate metal or fixed charge, and the layer was put at the interface by hand. The potentials have no explicit long-range electrostatics. PET-MAD's energies favour large dipoles more than r²SCAN's do, so it probably exaggerates differences between layers. The slab's free faces can set its gap. The melt's height is fixed by an assumed volume for each oxide, which the added thickness mostly repeats.", "note": "This is one small glass. Its step scatters from glass to glass by 0.6 to 1.2 V, depending on the layer, so only the mean of many is a prediction. A state's shares are as the DFT code divides it among the atoms, and another division would give other shares.", "zero_of_the_shifts": "The blank only adds HfO₂ to HfO₂, which should shift nothing, yet its vacuum step lies 0.26 ± 0.05 V from that of the stack with no layer, for an unknown cause. So the zero of these shifts is unsure by about that much, and those from the blank were mostly more negative than the measured ones.", "threshold_shift_of_all_cells_V": {"mean": 0.035, "standard_error": 0.071, "cells": 122, "mean_from_the_stack_with_no_layer": 0.296}, "r2SCAN": {"vacuum_step_hafnia_less_silica_eV": -1.589, "slab_gap_eV": 2.942, "highest_filled_state_shares": {"O": 0.94, "Si": 0.0, "Hf": 0.05, "Ga": 0.0, "Sn": 0.0}, "lowest_empty_state_shares": {"O": 0.57, "Si": 0.02, "Hf": 0.05, "Ga": 0.06, "Sn": 0.3}, "threshold_shift_V": -0.251, "largest_force_left_eV_per_angstrom": 0.797, "dopants": {"Ga": {"effective_coordination_number": 4.17, "oxygen_bond_angstrom": 1.889, "share_of_its_oxygens_on_Si": 0.27, "share_of_its_oxygens_on_Hf": 0.6}, "Sn": {"effective_coordination_number": 4.94, "oxygen_bond_angstrom": 2.052, "share_of_its_oxygens_on_Si": 0.37, "share_of_its_oxygens_on_Hf": 0.42}}, "Si_O_Si_bridges": 43, "oxygens_on_one_Si": 10, "O_O_bonds": 0}, "structure_from_the_learned_potentials": {"cell_angstrom": [10.5, 10.5, 29.0], "elements": "O Si O Si O O Si Si O Si O Si O O O O Si O O O O Si Si O O O Si O O O O O Si O O O O Si O O O O Si O O Si Si Si O O O Si O O Si O O O O O O Si Si O O O O O Si Si Si Si O Hf O O Hf O O O Hf Hf O O O Hf O Hf O Hf O O Hf O O O O Hf O O O O O Hf Hf O O Hf Hf O O Hf Hf O Hf O O Hf O O O O O O O O Hf O Hf O Hf O O O O O O Hf O O O Hf Hf Hf O Ga O Sn Ga O O Sn O O O O O O O Sn O O Ga Ga O Sn", "tags": "0011100001111100010101111001100101010111011010111111001101100000000000111122222221121211112122221211111121212222222221211112222111221212111121111111111111111111111111", "positions_angstrom": [[10.264, 2.8, 5.454], [2.263, 7.018, 6.999], [4.458, 5.21, 11.901], [8.36, 6.248, 12.164], [3.576, 7.758, 11.076], [3.798, 2.827, 8.244], [10.419, 5.594, 7.494], [8.931, 3.667, 5.963], [3.517, 6.931, 5.996], [4.013, 9.128, 11.812], [4.599, 1.219, 10.064], [4.309, 2.762, 9.785], [8.653, 10.366, 12.88], [5.347, 9.52, 10.983], [2.628, 7.058, 8.579], [5.298, 7.05, 7.82], [6.586, 6.3, 8.412], [9.38, 5.506, 13.158], [7.691, 7.498, 8.477], [6.139, 5.991, 9.904], [1.378, 5.684, 6.816], [1.617, 2.825, 13.485], [5.086, 9.444, 14.764], [9.261, 2.467, 9.969], [9.318, 9.021, 9.676], [4.754, 1.205, 6.302], [3.985, 2.627, 6.639], [7.237, 0.627, 10.249], [8.552, 1.287, 15.541], [5.816, 10.239, 8.273], [1.142, 0.468, 6.084], [0.954, 10.324, 13.584], [9.658, 3.0, 8.524], [2.782, 10.173, 11.627], [2.437, 2.69, 6.091], [2.225, 4.296, 13.055], [10.167, 6.987, 8.271], [5.843, 4.958, 11.087], [3.103, 3.383, 10.653], [4.828, 0.474, 15.274], [7.506, 3.908, 5.177], [1.118, 8.181, 10.452], [5.781, 0.128, 9.87], [3.308, 9.922, 7.394], [1.557, 1.957, 12.127], [5.055, 7.336, 6.232], [0.352, 9.465, 9.849], [9.036, 7.466, 9.343], [5.669, 3.541, 10.284], [7.961, 7.72, 12.729], [8.938, 6.523, 10.651], [2.951, 4.666, 11.622], [1.452, 8.335, 6.491], [1.031, 9.946, 8.491], [2.365, 7.186, 10.179], [0.259, 0.135, 10.992], [5.306, 8.948, 6.009], [2.045, 5.742, 10.83], [7.058, 5.249, 12.102], [5.923, 6.235, 5.367], [10.247, 4.506, 8.676], [1.723, 9.815, 7.069], [6.281, 4.722, 5.938], [6.855, 5.044, 7.427], [4.933, 3.802, 6.01], [8.547, 2.899, 7.346], [9.44, 5.187, 6.273], [0.447, 2.175, 7.939], [0.943, 2.064, 6.37], [4.836, 10.209, 6.967], [1.434, 0.359, 12.155], [8.063, 9.028, 13.664], [6.822, 2.424, 17.492], [2.055, 5.533, 16.061], [0.665, 6.331, 23.76], [0.66, 8.772, 23.821], [9.415, 2.384, 23.399], [2.411, 6.38, 21.801], [4.161, 6.33, 23.758], [2.412, 1.132, 21.817], [2.411, 7.626, 23.39], [4.156, 4.099, 18.346], [8.658, 4.257, 15.586], [9.411, 9.105, 22.008], [7.813, 2.491, 19.998], [5.914, 2.384, 23.399], [4.508, 2.569, 19.613], [6.208, 1.483, 19.706], [0.132, 2.837, 14.099], [2.296, 6.816, 19.699], [5.909, 6.384, 21.8], [2.324, 5.454, 18.11], [0.664, 4.967, 22.283], [2.412, 3.85, 22.002], [7.663, 8.773, 23.823], [0.662, 3.529, 23.818], [7.582, 10.422, 20.153], [9.412, 7.628, 23.392], [7.621, 5.35, 20.163], [4.132, 10.439, 20.134], [0.486, 7.812, 19.714], [5.628, 5.426, 17.99], [4.125, 5.224, 20.124], [9.302, 6.534, 19.668], [4.162, 10.219, 22.299], [0.906, 0.029, 19.868], [9.415, 6.38, 21.804], [0.6, 3.941, 18.575], [7.663, 10.22, 22.302], [5.914, 3.855, 22.004], [7.664, 1.087, 23.776], [2.413, 2.382, 23.399], [0.662, 10.219, 22.3], [9.416, 3.85, 22.0], [7.666, 4.967, 22.281], [0.666, 1.085, 23.776], [4.16, 8.771, 23.82], [9.464, 1.435, 19.71], [4.164, 1.085, 23.775], [5.93, 0.072, 18.059], [5.948, 7.97, 18.132], [3.04, 0.437, 17.903], [0.619, 2.563, 20.096], [5.913, 9.109, 22.012], [7.666, 3.529, 23.814], [5.913, 1.136, 21.817], [5.912, 7.627, 23.39], [7.689, 7.819, 19.94], [7.632, 9.18, 18.508], [2.343, 2.853, 18.397], [4.162, 4.966, 22.282], [2.411, 9.105, 22.008], [9.296, 10.392, 18.307], [9.413, 1.131, 21.818], [2.317, 8.325, 18.063], [7.66, 6.332, 23.754], [2.574, 2.088, 14.544], [2.554, 1.333, 19.742], [0.641, 5.297, 20.147], [3.972, 5.841, 15.929], [4.162, 3.528, 23.815], [2.392, 1.842, 16.471], [4.2, 9.24, 18.353], [5.944, 6.519, 19.705], [0.424, 6.554, 15.766], [8.453, 2.732, 16.648], [0.866, 0.184, 16.485], [9.026, 6.258, 16.263], [9.093, 3.805, 13.781], [9.198, 7.9, 17.776], [9.159, 8.894, 14.879], [8.582, 1.33, 11.437], [1.369, 3.724, 16.392], [9.723, 2.593, 17.981], [4.1, 7.758, 19.79], [4.247, 2.715, 16.756], [7.213, 6.792, 15.812], [6.632, 9.331, 14.334], [8.14, 2.704, 12.711], [0.519, 9.301, 18.182], [4.691, 8.52, 16.06], [4.255, 9.031, 13.415], [5.611, 1.424, 16.586], [5.512, 6.762, 16.472], [9.609, 5.339, 18.027], [10.033, 0.204, 14.902]]}, "structure_after_r2SCAN": {"cell_angstrom": [10.5, 10.5, 29.0], "elements": "O Si O Si O O Si Si O Si O Si O O O O Si O O O O Si Si O O O Si O O O O O Si O O O O Si O O O O Si O O Si Si Si O O O Si O O Si O O O O O O Si Si O O O O O Si Si Si Si O Hf O O Hf O O O Hf Hf O O O Hf O Hf O Hf O O Hf O O O O Hf O O O O O Hf Hf O O Hf Hf O O Hf Hf O Hf O O Hf O O O O O O O O Hf O Hf O Hf O O O O O O Hf O O O Hf Hf Hf O Ga O Sn Ga O O Sn O O O O O O O Sn O O Ga Ga O Sn", "tags": "0011100001111100010101111001100101010111011010111111001101100000000000111122222221121211112122221211111121212222222221211112222111221212111121111111111111111111111111", "positions_angstrom": [[10.264, 2.8, 5.454], [2.263, 7.018, 6.999], [4.525, 5.215, 11.934], [8.618, 6.134, 12.139], [3.606, 7.788, 10.965], [3.798, 2.827, 8.244], [10.419, 5.594, 7.494], [8.931, 3.667, 5.963], [3.517, 6.931, 5.996], [4.007, 9.169, 11.683], [4.717, 1.272, 10.07], [4.384, 2.793, 9.769], [8.83, 10.321, 12.698], [5.382, 9.547, 10.936], [2.628, 7.058, 8.579], [5.298, 7.05, 7.82], [6.586, 6.3, 8.412], [9.651, 5.207, 13.0], [7.691, 7.498, 8.477], [6.17, 6.04, 9.927], [1.378, 5.684, 6.816], [1.793, 2.689, 13.542], [5.369, 9.259, 14.396], [9.264, 2.515, 9.972], [9.326, 8.981, 9.714], [4.754, 1.205, 6.302], [3.985, 2.627, 6.639], [7.342, 0.577, 10.152], [8.501, 1.45, 15.471], [5.816, 10.239, 8.273], [1.142, 0.468, 6.084], [0.926, 10.277, 13.432], [9.658, 3.0, 8.524], [2.792, 10.236, 11.504], [2.437, 2.69, 6.091], [2.378, 4.235, 13.126], [10.167, 6.987, 8.271], [5.927, 5.006, 11.119], [3.177, 3.36, 10.68], [5.259, 0.306, 14.924], [7.506, 3.908, 5.177], [1.109, 8.147, 10.459], [5.853, 0.148, 9.845], [3.308, 9.922, 7.394], [1.405, 2.053, 12.092], [5.055, 7.336, 6.232], [0.362, 9.434, 9.835], [9.037, 7.44, 9.334], [5.727, 3.606, 10.28], [8.688, 7.606, 12.815], [8.994, 6.411, 10.577], [3.033, 4.641, 11.628], [1.452, 8.335, 6.491], [1.031, 9.946, 8.491], [2.363, 7.166, 10.17], [0.294, 0.188, 10.879], [5.306, 8.948, 6.009], [2.108, 5.732, 10.889], [7.17, 5.321, 12.13], [5.923, 6.235, 5.367], [10.247, 4.506, 8.676], [1.723, 9.815, 7.069], [6.281, 4.722, 5.938], [6.855, 5.044, 7.427], [4.933, 3.802, 6.01], [8.547, 2.899, 7.346], [9.44, 5.187, 6.273], [0.447, 2.175, 7.939], [0.943, 2.064, 6.37], [4.836, 10.209, 6.967], [1.449, 0.435, 12.074], [8.41, 9.032, 13.556], [7.153, 2.568, 17.433], [2.894, 5.261, 15.224], [1.535, 5.925, 23.052], [1.53, 8.367, 23.113], [10.285, 1.979, 22.69], [3.281, 5.974, 21.093], [5.031, 5.924, 23.05], [3.282, 0.726, 21.109], [3.281, 7.22, 22.682], [5.204, 3.617, 17.731], [8.896, 4.223, 15.369], [10.282, 8.699, 21.3], [8.664, 2.061, 19.371], [6.784, 1.979, 22.691], [5.211, 2.144, 19.164], [6.982, 1.103, 19.085], [0.282, 2.46, 14.26], [3.118, 6.413, 18.965], [6.779, 5.978, 21.092], [3.185, 5.152, 17.306], [1.534, 4.561, 21.575], [3.282, 3.444, 21.294], [8.533, 8.367, 23.115], [1.533, 3.123, 23.11], [8.386, 10.0, 19.42], [10.282, 7.222, 22.683], [8.465, 4.976, 19.419], [5.027, 10.084, 19.47], [1.329, 7.433, 19.112], [6.34, 5.303, 17.217], [5.07, 4.822, 19.424], [10.171, 6.184, 18.991], [5.032, 9.813, 21.591], [1.661, -0.347, 19.278], [10.285, 5.974, 21.096], [1.524, 3.624, 17.753], [8.534, 9.815, 21.593], [6.784, 3.449, 21.296], [8.534, 0.681, 23.068], [3.283, 1.976, 22.691], [1.532, 9.813, 21.592], [10.286, 3.445, 21.292], [8.536, 4.561, 21.572], [1.536, 0.68, 23.068], [5.03, 8.365, 23.111], [10.328, 1.107, 19.026], [5.034, 0.679, 23.067], [6.805, -0.089, 17.312], [6.721, 7.813, 17.58], [3.802, 0.077, 17.311], [1.554, 2.185, 19.241], [6.784, 8.703, 21.304], [8.536, 3.124, 23.106], [6.783, 0.73, 21.109], [6.782, 7.221, 22.682], [8.593, 7.447, 19.105], [8.468, 8.875, 17.685], [3.33, 2.567, 17.609], [5.032, 4.56, 21.574], [3.281, 8.699, 21.3], [10.086, 10.192, 17.53], [10.283, 0.726, 21.11], [3.093, 8.014, 17.467], [8.531, 5.926, 23.046], [2.974, 1.68, 13.908], [3.395, 1.057, 19.06], [1.545, 4.869, 19.409], [4.757, 5.751, 14.963], [5.032, 3.122, 23.107], [3.471, 1.44, 15.784], [4.973, 8.897, 17.761], [6.778, 6.24, 19.007], [1.214, 6.29, 15.036], [8.812, 2.948, 16.693], [1.586, 0.145, 16.071], [9.832, 6.092, 15.617], [9.246, 3.524, 13.668], [10.19, 7.664, 17.095], [9.212, 9.269, 15.009], [8.728, 1.207, 11.32], [2.251, 3.4, 15.59], [10.407, 2.426, 17.343], [4.894, 7.362, 19.15], [5.234, 2.532, 15.904], [8.012, 6.875, 15.409], [6.825, 9.094, 13.778], [8.203, 2.547, 12.629], [1.328, 8.995, 17.594], [5.228, 8.296, 15.676], [4.257, 8.957, 13.27], [6.667, 1.234, 15.9], [6.23, 6.532, 15.774], [10.52, 5.08, 17.306], [10.362, 0.443, 15.007]]}, "run_times": ["melt and quench of 2 cells with the learned potential PET-MAD, 64 runs (166 atoms): 2,485 to 5,979 s each on 4 vCPUs (AMD EPYC, Intel Xeon).", "r²SCAN relaxation, 128 runs (166 atoms): 150 to 1,558 s each on 16 vCPUs (AMD EPYC, Intel Xeon).", "HSE06 single point, 4 runs (166 atoms): 434 to 637 s each on 16 vCPUs (AMD EPYC)."]}